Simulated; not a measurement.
{"formula": "Li5GaGe2O8", "space_group": "P2_1", "property": "spin–orbit splittings at the band edges", "method": {"name": "r²SCAN with spin–orbit coupling", "program": "dft", "known_error": "In our tests on 11 semiconductors with no atom heavier than tellurium, r²SCAN's split-off energies were typically 5% under the measured ones (in Carrier and Wei, arXiv:cond-mat/0403409), while its gaps are usually too narrow, and its spin splittings have had only one test against measurement (Sakano et al., arXiv:1205.3005)."}, "notes": ["The bands, and so the gap, were made self-consistent with spin–orbit coupling, with no atom moved.", "The remaining notes are on the crystal's structure and ground state.", "The gap in r²SCAN is typically 20 to 30% too narrow, by our tests."], "structure": {"cell": {"a": 5.07, "b": 10.696, "c": 6.365, "beta": 90.24}, "sites": [["Li", "2a", 0.0436, 0, 0.4805], ["Li", "2a", 0.0587, 0.2386, 0.2562], ["Li", "2a", 0.0675, 0.2437, 0.7472], ["Li", "2a", 0.4309, 0.9066, 0.2374], ["Li", "2a", 0.4332, 0.1605, 0.9988], ["Ga", "2a", 0.4323, 0.9119, 0.7427], ["Ge", "2a", 0.0555, 0.4937, 0.9973], ["Ge", "2a", 0.4207, 0.6665, 0.4839], ["O", "2a", 0.0455, 0.9131, 0.2227], ["O", "2a", 0.045, 0.1468, 0.0025], ["O", "2a", 0.0658, 0.9147, 0.7714], ["O", "2a", 0.0812, 0.6641, 0.5002], ["O", "2a", 0.411, 0.4842, 0.0248], ["O", "2a", 0.4545, 0.2402, 0.7338], ["O", "2a", 0.4637, 0.0077, 0.5003], ["O", "2a", 0.4581, 0.2477, 0.2845]], "relaxed_in": "r²SCAN", "starting_structure": "a calculated one from the Materials Project"}, "values": {"r²SCAN_gap_without_the_coupling_eV": 3.85, "r²SCAN_gap_with_the_coupling_eV": 3.85, "valence_top_at": "Γ", "conduction_bottom_at": "Γ", "valence_spin_splitting_meV": 0, "valence_spin_splitting_coefficient_α_eV_Å": "under 0.05", "conduction_spin_splitting_meV": 0, "conduction_spin_splitting_coefficient_α_eV_Å": "under 0.05"}, "ground_state": {"method": "r²SCAN", "program": "dft", "energy_above_hull_meV_per_atom": 20, "magnetic_order": "none"}, "notes_on_the_results": {"notes": ["Without the coupling, neither edge is a threefold level that lies clear of the other bands, so no split-off energy is given.", "Spins at the valence edge: the band's two branches lie within 1 meV of each other. Near Γ they have no splitting that is linear in k, or one with a coefficient under 0.05 eV Å. The fit gives about 0.023, which is too small to be resolved here.", "Spins at the conduction edge: the band's two branches lie within 1 meV of each other. Near Γ they have no splitting that is linear in k, or one with a coefficient under 0.05 eV Å. The fit gives about 0.005, which is too small to be resolved here."]}, "run_times": {"this_property": ["r²SCAN+SOC single point with band energies (32 atoms, 36 k-points, with a search for the band edges over many further k-points): 62 s on 16 vCPUs (AMD EPYC)."]}}